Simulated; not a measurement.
{"formula": "GdRh2Si2", "space_group": "I4/mmm", "property": "relaxed structure and ground state", "method": {"name": "LDA", "program": "dft", "in_general": "The crystal is relaxed with density functional theory in a plane-wave PAW code, using LDA, the local density approximation, with spin. DFT starts from a learned potential's guess (PET-MAD or PET-OMat) where that lies near the starting structure, and from the starting structure too where the guess goes far. A few collinear magnetic orders are tried wherever a moment survives, and the relaxation keeps the starting symmetry unless such an order lowers it. All this is at 0 K, for perfectly ordered crystals, without zero-point energy, spin–orbit coupling, a Hubbard U or long-range dispersion forces.", "caveats": ["Its PAW files were made for PBE, and in tests two programs' LDA formation energies typically differed by 0.01 eV per atom, and by 0.02 in oxides."]}, "structure": {"cell": {"a": 3.992, "c": 9.897}, "sites": [["Gd", "2a", 0, 0, 0], ["Rh", "4d", 0, 0.5, 0.25], ["Si", "4e", 0, 0, 0.3775]], "relaxed_in": "LDA", "starting_structure": "a calculated one from the Materials Project", "before_relaxation": {"space_group": "I4/mmm", "cell": {"a": 4.054, "c": 10.013}, "sites": [["Gd", "2a", 0, 0, 0], ["Rh", "4d", 0, 0.5, 0.25], ["Si", "4e", 0, 0, 0.3769]]}}, "values": {"volume_Å3_per_atom": 15.77, "density_g_per_cm3": 8.83, "formation_energy_eV_per_atom": -1.175, "band_gap_eV": 0.0, "magnetic_order": "antiferromagnetic", "net_spin_moment_μB_per_formula_unit": 0.0, "largest_atomic_spin_moment_μB": 6.98}, "notes_on_the_results": {"notes": ["Relaxed GdRh₂Si₂: space group I4/mmm, 5 atoms in the primitive cell, 15.77 Å³ per atom, 8.83 g/cm³", "Neighbours: Gd has 8 Si at 3.07 Å and 8 Rh at 3.18 Å. Rh has 4 Si at 2.36 Å, 4 Rh at 2.82 Å and 4 Gd at 3.18 Å. Si has 4 Rh at 2.36 Å, 1 Si at 2.43 Å and 4 Gd at 3.07 Å. The shortest Gd–Gd distance is 3.99 Å.", "Formation energy: −1.175 eV per atom, from hcp Gd (space group P6_3/mmc, antiferromagnetic in LDA, unlike the real metal), fcc Rh (space group Fm-3m) and Si (space group Fd-3m).", "Magnetism: antiferromagnetic, with no net moment. Spins are parallel out to 5.64 Å, and opposed in all of the Gd–Gd pairs at 5.70 Å and in none at 7.98 Å. The spins form alternating (001) layers, 4.9 Å apart. The moments within atomic spheres, whose radii are about 0.4 of each atom's shortest bond and so grow with it, are Gd ±6.98 μB.", "This is the lowest state found from four collinear starts. On the structure relaxed from parallel spins, rougher runs with fewer k-points give the states these energies in meV per Gd, by the share of Gd–Gd pairs that are opposed: this order (none at 3.99 Å, none at 5.65 Å and all at 5.69 Å), −19.6; all at 3.99 Å, none at 5.65 Å and half at 5.69 Å, −5.4; half at 3.99 Å, all at 5.65 Å and half at 5.69 Å, −0.5; parallel, 0. With each relaxed and with the full k-points, this state lies 20 meV per Gd below parallel spins.", "Band gap (LDA): none, so it is a metal. The density of states at the Fermi level, averaged over about 0.1 eV, is 0.36 per eV per atom."]}, "run_times": {"this_calculation": ["LDA single point, 10 runs (spin-polarised): from 3 s (5 atoms, 128 k-points) to 14 s (10 atoms, 196 k-points, light settings) on 4 vCPUs (AMD EPYC), summing to 84 s.", "LDA relaxation (5 atoms, 512 k-points, spin-polarised, 5 steps): 8 s on 4 vCPUs (AMD EPYC).", "LDA relaxation (10 atoms, 600 k-points, spin-polarised, 4 steps): 13 s on 16 vCPUs (AMD EPYC).", "LDA single point with band energies (10 atoms, 600 k-points, bands at 149 k-points, spin-polarised): 22 s on 16 vCPUs (AMD EPYC).", "Together these used 15 vCPU-minutes."]}}